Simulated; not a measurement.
{"formula": "C8H6CrO4", "space_group": "P-1", "property": "relaxed structure and formation energy", "method": {"name": "r²SCAN+rVV10", "program": "dft", "known_error": "On molecular and organic crystals with hydrogen in our tests, none with a Hubbard U, it put 14 formation energies 0.1 eV per atom below their measured enthalpies, and made volumes 5% too small, on average. Its competing phases and elements may have used any of our builds. Put on one zero, their energies agreed within 0.13 meV per atom in nine of ten, but about one magnetic run in fifty ended in another state."}, "notes": ["The hull is built from a list of measured and predicted phases of these elements, in the same method. Most of those were relaxed by a learned potential and then loosely by DFT, which in a few left the potential's cell as it was.", "In our tests the cohesive energies of 22 transition metals missed by 0.4 eV per atom on average, and a compound carries its elements' errors in proportion.", "The formation energy leaves out zero-point energy, which matters with so much hydrogen.", "The cohesive energy is relative to free atoms, and not to free molecules.", "An organic compound can lie far above the hull and still keep, since its bonds change only over high barriers.", "The groups are judged by their atoms' distances, and leave out bonds to metals.", "A label such as H1 counts that element's sites, in the structure's order.", "Our list of phases has no other structure of this formula, so none was compared.", "In a crystal of molecules, the gap in r²SCAN+rVV10 was typically 35 to 45% narrower than by G₀W₀ in our tests."], "structure": {"cell": {"a": 6.252, "b": 6.559, "c": 10.789, "alpha": 82.72, "beta": 81.37, "gamma": 71.85}, "sites": [["Cr", "2i", 0.1635, 0.0998, 0.2452], ["H", "2i", 0.0544, 0.3125, 0.4682], ["H", "2i", 0.0728, 0.469, 0.7923], ["H", "2i", 0.2576, 0.5614, 0.6644], ["H", "2i", 0.2679, 0.4574, 0.1252], ["H", "2i", 0.4507, 0.2372, 0.3749], ["H", "2i", 0.5512, 0.2757, 0.1457], ["C", "2i", 0.0492, 0.2021, 0.0903], ["C", "2i", 0.0687, 0.0207, 0.7181], ["C", "2i", 0.0884, 0.3575, 0.3688], ["C", "2i", 0.0868, 0.5699, 0.7061], ["C", "2i", 0.2759, 0.9067, 0.379], ["C", "2i", 0.3202, 0.3133, 0.3141], ["C", "2i", 0.3761, 0.3375, 0.1852], ["C", "2i", 0.3807, 0.8952, 0.1548], ["O", "2i", 0.0238, 0.7492, 1.0044], ["O", "2i", 0.2192, 0.0906, 0.6899], ["O", "2i", 0.3434, 0.7685, 0.454], ["O", "2i", 0.4791, 0.23, 0.9013]], "relaxed_in": "r²SCAN+rVV10", "before_relaxation": {"source": "a measured one from the Crystallography Open Database", "space_group": "P-1", "cell": {"a": 6.401, "b": 6.767, "c": 11.064, "alpha": 84.73, "beta": 81.84, "gamma": 69.13}, "sites": [["Cr", "2i", 0.1635, 0.0987, 0.2451], ["H", "2i", 0.056, 0.311, 0.455], ["H", "2i", 0.097, 0.491, 0.768], ["H", "2i", 0.239, 0.582, 0.654], ["H", "2i", 0.248, 0.44, 0.147], ["H", "2i", 0.421, 0.246, 0.364], ["H", "2i", 0.495, 0.289, 0.155], ["C", "2i", 0.0444, 0.2032, 0.0933], ["C", "2i", 0.0566, 0.0237, 0.7254], ["C", "2i", 0.0762, 0.3487, 0.3746], ["C", "2i", 0.1022, 0.5816, 0.6941], ["C", "2i", 0.2852, 0.9125, 0.3754], ["C", "2i", 0.3024, 0.3098, 0.3177], ["C", "2i", 0.3493, 0.3394, 0.194], ["C", "2i", 0.387, 0.8908, 0.1515], ["O", "2i", 0.0278, 0.7458, 0.9974], ["O", "2i", 0.1977, 0.0945, 0.703], ["O", "2i", 0.3591, 0.7852, 0.4489], ["O", "2i", 0.4752, 0.2371, 0.904]]}}, "values": {"formation_energy_eV_per_atom": -0.349, "energy_above_hull_meV_per_atom": 424, "cohesive_energy_eV_per_atom": 5.13, "band_gap_eV": 3.12, "gap_is_direct": false, "least_direct_gap_eV": 3.14, "density_g_per_cm3": 1.75, "volume_Å3_per_atom": 10.9, "magnetic_order": "none", "covalent_groups_of_non_metals_per_formula_unit": {"C4H6": 1, "CO": 4}, "dimensions_of_bonding": 0, "is_polar": false, "nearest_neighbours_Å": {"H–C": 1.08, "C–O": 1.15, "Cr–C": 1.83}, "neighbours": {"Cr": "8 C (4 at 1.83 to 1.88 and 4 at 2.18 to 2.32 Å)", "H1, H2, H3, H4, H5 and H6": "1 C at 1.08 Å", "C1, C2, C5 and C8": "1 O at 1.15 to 1.16 Å and 1 Cr at 1.83 to 1.88 Å (O–C–Cr 172 to 178°)", "C3 and C6": "1 H at 1.08 Å, 2 C at 1.38 to 1.43 Å (C–C–C 121°) and 1 Cr at 2.18 to 2.19 Å", "C4 and C7": "2 H at 1.08 Å (115 to 116° apart), 1 C at 1.38 to 1.39 Å and 1 Cr at 2.31 to 2.32 Å (C–C–Cr 67°)", "O1, O2, O3 and O4": "1 C at 1.15 to 1.16 Å"}, "lowest_mixture_of_other_formulas": [{"formula": "C", "share_of_atoms": 0.408}, {"formula": "Cr(OH)3", "space_group": "R-3", "share_of_atoms": 0.368, "formation_energy_eV_per_atom": -1.597, "structure_is_by_analogy": true}, {"formula": "H2O", "space_group": "R-3", "share_of_atoms": 0.158, "formation_energy_eV_per_atom": -1.067, "structure_is_from": "the Materials Project"}, {"formula": "CH4", "space_group": "I-43m", "share_of_atoms": 0.066, "formation_energy_eV_per_atom": -0.258, "structure_is_from": "the Materials Project"}], "energy_above_that_mixture_meV_per_atom": 424}, "measured": ["Measured at 137 K: a = 6.401 Å, b = 6.767 Å, c = 11.064 Å, α = 84.73°, β = 81.84° and γ = 69.13° (Reiss and Finze, Acta Crystallographica E, 2011; COD 2229507). The relaxed volume is 6.5% smaller. In the measured cell, the relaxed fractional coordinates put every atom but H within 0.19 Å of its measured place, and every H within 0.35 Å. A measured place of H is often rough, above all where it was found with X-rays, which hardly see H and put it too near the atom that it is bonded to.", "Measured: volume 11.65 Å³/atom (137 K, diffraction)."], "notes_on_the_results": {"notes": ["DFT reaches this structure both by itself and after a learned potential has taken the relaxation's first steps. No distortion of lower symmetry was looked for, except any that an order of spins or orbitals brings, so the crystal may be unstable against one.", "Its volume ends 6% smaller than in the measured structure from which it began. The calculation leaves out thermal and zero-point expansion.", "The strongest bonds, judged by their lengths, form separate CrH₆C₈O₄ groups, and the shortest contact between those is H–O at 2.39 Å. Between atoms other than H it is C–O at 3.01 Å.", "The formation energy is relative to antiferromagnetic bcc Cr, H₂ molecules, graphite and O₂ molecules.", "No moments survive from a start with parallel spins.", "The band gap is indirect, from Γ to the zone-boundary point k = (0.5, 0, 0). The least direct gap lies at a point near k = (0.1, 0.06, −0.25). Here k is in the reciprocal axes of the conventional cell."]}, "run_times": {"relaxation_and_ground_state": ["The learned potential PET-OMat, first guess at the structure, which DFT may not use (38 atoms): 32 s on 4 vCPUs (AMD EPYC).", "r²SCAN+rVV10 single point, 2 runs (38 atoms, spin-polarised): 10 s (18 k-points) and 12 s (24 k-points) on 16 vCPUs (AMD EPYC).", "r²SCAN+rVV10 relaxation, 5 runs (38 atoms): from 9 s (24 k-points, 2 steps) to 30 s (18 k-points, 11 steps) on 16 vCPUs (AMD EPYC), summing to 99 s.", "r²SCAN+rVV10 single point with band energies, 2 runs (38 atoms, 24 k-points): 11 s (bands at 44 k-points) and 15 s (bands at 108 k-points) on 16 vCPUs (AMD EPYC).", "Together these used 41 vCPU-minutes."]}}